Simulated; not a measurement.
{"formula": "K2YPuTe4", "space_group": "P2/m", "property": "altermagnetism and spin splitting", "method": {"name": "r²SCAN+rVV10", "program": "dft", "known_error": "Its classing of a given order agreed with a second analysis for all 137 antiferromagnets in our tests, so it is as sure as the calculated order and structure."}, "notes": ["These values belong to the calculated collinear order, which may well not be the real one, and another order would have others.", "The values leave out spin–orbit coupling.", "The remaining notes are on the crystal's structure and ground state.", "A partly filled 5f shell has several states in r²SCAN, and a calculation can end in one that is up to 0.1 eV per atom above the lowest, with another gap and another ranking of the magnetic orders.", "The moments on plutonium are the spins alone, without the orbital moment, which opposes the spin and is usually as large or larger. The real moments on plutonium, and their order, may be quite different, or they may vanish. With five 5f electrons plutonium's real moment is about 1 μB at most, and with six it is zero, so a larger spin here doesn't mean a larger real moment.", "With moments on an open 5f shell, the gap in r²SCAN+rVV10 was typically one to two thirds of HSE06's in our tests, both without spin–orbit coupling, which may narrow them.", "r²SCAN+rVV10 can choose the wrong magnetic order, or give one to a crystal that really has none."], "structure": {"cell": {"a": 7.811, "b": 4.544, "c": 8.479, "beta": 108.03}, "sites": [["K", "1a", 0, 0, 0], ["K", "1e", 0.5, 0.5, 0], ["Y", "1f", 0, 0.5, 0.5], ["Pu", "1g", 0.5, 0, 0.5], ["Te", "2m", 0.2333, 0, 0.7124], ["Te", "2n", 0.2577, 0.5, 0.2863]], "relaxed_in": "r²SCAN+rVV10", "starting_structure": "a calculated one from the Alexandria database"}, "values": {"is_altermagnet": false, "largest_spin_moment_within_a_sphere_μB": 4.96}, "ground_state": {"method": "r²SCAN+rVV10", "program": "dft", "energy_above_hull_meV_per_atom": 0, "magnetic_order": "antiferromagnetic"}, "notes_on_the_results": {"notes": ["In the calculated order, spins are opposed in all of the Pu–Pu pairs at 4.54 Å. The real crystal's pattern can be another.", "It isn't an altermagnet, since a translation takes one spin's atoms to the other's, which makes the two spins' bands the same at every k-point. None of the orders that were searched is one."]}}